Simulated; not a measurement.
{"formula": "MgCr3Pd12", "space_group": "P4/mmm", "property": "Bader charges", "method": {"name": "r²SCAN, with Bader's analysis of the density", "program": "our DFT code", "known_error": "In our tests on over 100 crystals, our DFT code's and VASP's mean charges of an element differed by 0.01 e in the median, and by about 0.3 e at most, in perchlorates, where our DFT code's match a calculation with all the electrons."}, "notes": ["Sites are numbered by element in the order of the structure's list, and are given only where an element's atoms differ by 0.05 e or more.", "A Bader charge is not an oxidation state: in a salt it's usually smaller, and in an alloy it also counts how the atoms share the space.", "Our own script averages the atoms' charges, and gives any maximum of the density on a bond between two like atoms of a non-metal or metalloid to those atoms.", "Electrons between the atoms, as in an electride, count as an atom's unless the density has a maximum there.", "The remaining notes are on the crystal's structure and ground state.", "r²SCAN can give a metal moments that are too large, or that the real one lacks, and can choose the wrong order."], "structure": {"cell": {"a": 3.901, "c": 15.621}, "sites": [["Mg", "1a", 0, 0, 0], ["Cr", "1b", 0, 0, 0.5], ["Cr", "2g", 0, 0, 0.2507], ["Pd", "1c", 0.5, 0.5, 0], ["Pd", "1d", 0.5, 0.5, 0.5], ["Pd", "2h", 0.5, 0.5, 0.2515], ["Pd", "4i", 0, 0.5, 0.1275], ["Pd", "4i", 0, 0.5, 0.3756]], "relaxed_in": "r²SCAN", "starting_structure": "a calculated one from the Alexandria database"}, "values": {"mean_charges_e": {"Mg": 1.62, "Cr": 1.03, "Pd": -0.39}, "charges_of_unlike_sites_e": {"Pd1": -0.56, "Pd2": -0.34, "Pd3": -0.34, "Pd4": -0.44, "Pd5": -0.34}, "mean_basin_volumes_Å3": {"Mg": 5.4, "Cr": 10.7, "Pd": 16.7}}, "ground_state": {"method": "r²SCAN", "program": "our DFT code", "energy_above_hull_meV_per_atom": 0, "magnetic_order": "antiferromagnetic"}, "run_times": {"this_property": ["Our DFT code, r²SCAN single point with Bader charges (32 atoms, 400 k-points, spin-polarised): 6.9 min on 16 vCPUs (Intel Xeon)."]}}